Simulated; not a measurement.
{"formula": "CaNiGeSi", "space_group": "Cmcm", "property": "relaxed structure and formation energy", "method": {"name": "r²SCAN", "program": "dft", "known_error": "On alloys and other crystals with few anions or none in our tests, it missed measured formation enthalpies by 0.05 eV per atom and volumes by 1.5% on average. Its competing phases and elements may have used one too. Put on one zero, their energies agreed within 0.13 meV per atom in nine of ten, but about one magnetic run in fifty ended in another state."}, "notes": ["A learned potential took the relaxation's first steps, and DFT finished it. No distortion of lower symmetry was looked for, except any that an order of spins or orbitals brings, so the crystal may be unstable against one.", "The hull is built from a list of measured and predicted phases of these elements, in the same method. Most of those were relaxed by a learned potential and then loosely by DFT, which in a few left the potential's cell as it was.", "In our tests the cohesive energies of 22 transition metals missed by 0.4 eV per atom on average, and a compound carries its elements' errors in proportion.", "The states at the Fermi level are averaged over about 0.1 eV.", "Our list of phases has no other structure of this formula, so none was compared."], "structure": {"cell": {"a": 4.087, "b": 17.077, "c": 3.958}, "sites": [["Ca", "4c", 0, 0.11, 0.25], ["Ni", "4c", 0, 0.3188, 0.25], ["Ge", "4c", 0, 0.4568, 0.25], ["Si", "4c", 0, 0.7502, 0.25]], "relaxed_in": "r²SCAN", "before_relaxation": {"source": "a guess, made by putting other elements into another crystal's structure, and relaxing or resizing it with learned potentials", "space_group": "Cmcm", "cell": {"a": 4.084, "b": 17.073, "c": 3.965}, "sites": [["Ca", "4c", 0, 0.1096, 0.25], ["Ni", "4c", 0, 0.3183, 0.25], ["Ge", "4c", 0, 0.4565, 0.25], ["Si", "4c", 0, 0.7502, 0.25]]}}, "values": {"formation_energy_eV_per_atom": -0.631, "energy_above_hull_meV_per_atom": 0, "cohesive_energy_eV_per_atom": 4.45, "band_gap_eV": 0.0, "states_at_fermi_level_per_eV_per_atom": 0.38, "unenhanced_sommerfeld_coefficient_mJ_per_K2_per_mol_of_atoms": 0.89, "density_g_per_cm3": 4.8, "volume_Å3_per_atom": 17.27, "magnetic_order": "none", "dimensions_of_bonding": 3, "is_polar": false, "nearest_neighbours_Å": {"Ni–Si": 2.3, "Ni–Ge": 2.36, "Ca–Ge": 3.06}, "neighbours": {"Ca": "6 Ge (4 at 3.06 and 2 at 3.32 Å), 4 Ni at 3.09 Å and 4 Si (2 at 3.10 and 2 at 3.15 Å)", "Ni": "4 Si (2 at 2.30 and 2 at 2.35 Å), 1 Ge at 2.36 Å and 4 Ca at 3.09 Å", "Ge": "1 Ni at 2.36 Å, 2 Ge at 2.47 Å and 6 Ca (4 at 3.06 and 2 at 3.32 Å)", "Si": "4 Ni (2 at 2.30 and 2 at 2.35 Å), 4 Si at 2.84 Å and 4 Ca (2 at 3.10 and 2 at 3.15 Å)"}, "shortest_distances_of_other_pairs_Å": {"Ni–Ni": 3.69, "Ca–Ca": 3.96}, "lowest_mixture_of_other_formulas": [{"formula": "CaNi2Si2", "space_group": "I4/mmm", "share_of_atoms": 0.625, "formation_energy_eV_per_atom": -0.653, "structure_is_from": "the Materials Project"}, {"formula": "CaGe2", "space_group": "R-3m", "share_of_atoms": 0.375, "formation_energy_eV_per_atom": -0.56, "structure_is_from": "the Materials Project"}], "energy_above_that_mixture_meV_per_atom": -13}, "notes_on_the_results": {"notes": ["The formation energy is relative to fcc Ca, ferromagnetic fcc Ni, diamond Ge and diamond Si.", "The relaxed crystal is itself among the listed phases, one built by analogy with a form of YNiGeSi.", "No lower state came from starting with parallel or opposed spins."]}, "run_times": {"relaxation_and_ground_state": ["The learned potential PET-OMat, first guess at the structure, which DFT may not use (8 atoms): 13 s on 4 vCPUs (AMD EPYC).", "r²SCAN single point, 9 runs (8 atoms): from 7 s (64 k-points, spin-polarised) to 24 s (280 k-points, spin-polarised, light settings) on 4 vCPUs (AMD EPYC), summing to 2.3 min.", "r²SCAN single point, 4 runs (16 atoms, spin-polarised, light settings): from 9 s (144 k-points) to 11 s (140 k-points) on 16 vCPUs (AMD EPYC), summing to 39 s.", "r²SCAN relaxation, 2 runs (8 atoms): 7 s (630 k-points, 4 steps) and 8 s (270 k-points, 5 steps) on 16 vCPUs (AMD EPYC).", "r²SCAN single point with band energies (8 atoms, 320 k-points, bands at 274 k-points): 10 s on 16 vCPUs (AMD EPYC).", "Together these used 27 vCPU-minutes."]}}